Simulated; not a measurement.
{"material": "amorphous Hf₅₂Nb₃₁Ta₁₇ oxide", "family": "amorphous high-κ oxides", "design": {"base": "Hf", "second": "Ta", "second_percent": 17, "third": "Nb", "third_percent": 31, "fourth": null, "fourth_percent": 0, "nitrogen": 0}, "nominal_atomic_percent": {"Hf": 16.05, "Nb": 9.57, "O": 69.14, "Ta": 5.25}, "method": "One cell of this glass, which learned potentials quenched from the melt and DFT then relaxed. One cell's values scatter about the glass's. Springs kept the hot anions from pairing. So fast a quench leaves more disorder than a real glass has, and the composition may really crystallise or unmix. VASP then calculated the cells in r²SCAN+rVV10 at one k-point, without spin. A cell counts as relaxed if no force is over 0.15 eV/Å. A learned potential proposes how the ions follow a strain or a field, and directions in which it slides are pinned. That can leave one cell's modulus a fifth too high. The moduli are Voigt's averages, an upper bound. Neighbours are counted within 1.32 times the cation's usual distance to its three nearest anions, and their means are over the cations. The mean bond length averages each kind of bond's median. The formation energy is from the elements' crystals and molecules, whose runs had their own cutoff and k-meshes, with no correction. The electrons' responses are plain r²SCAN's. The spectrum is of independent electrons on a finer mesh, with the empty bands raised by HSE06's shift. Tauc's line is fitted where α is 30,000 to 200,000 per cm, and no gap is given where it ends well below the cells' lowest transitions. The index is at 633 nm, from ε∞ in a finite field, with that spectrum's dispersion.", "check_against_measurements": {"summary": "Against measurements on dense films and bulk glasses of oxides and oxynitrides, this method's mean error, and its root-mean-square error in a change, were: density 1% low and 5% (45 cases); Young's modulus 18% low and 21% (29 cases); index 1% high and 3% (34 cases); dielectric constant κ 3% low and 37% (76 cases); Tauc gap 13% low and 23% (31 cases, and 1 with no value). Over amorphous materials of all sorts, they were 1% high and 2% for 50 bond lengths, and 1% high and 13% for 53 coordination numbers. No formation energy or thermal conductivity was compared.", "properties": {"density": {"bar": "met", "least_change_taken_as_resolved": "12%"}, "Young's modulus": {"bar": "missed, with an error in a change of 21% (23% among films), against a bar of 11% and 64% for predicting no change", "least_change_taken_as_resolved": "26%"}, "refractive index": {"bar": "missed, with an error in a change of 4.1% among films, against a bar of 3.5% and 19% for predicting no change", "least_change_taken_as_resolved": "7%"}, "dielectric constant κ": {"bar": "missed, with an error in a change of 37% (45% among films), against a bar of 15% and 90% for predicting no change", "least_change_taken_as_resolved": "57%"}, "Tauc gap": {"bar": "missed, with an error in a change of 23%, against a bar of 9% and 39% for predicting no change", "least_change_taken_as_resolved": "26%"}, "mean bond length": {"bar": "missed, with an error in a change of 2.7% among films, against a bar of 2% and 22% for predicting no change", "least_change_taken_as_resolved": "4%"}, "mean coordination number": {"bar": "missed, with an error in a change of 13% (15% among films), against a bar of 10% and 69% for predicting no change", "least_change_taken_as_resolved": "17%"}}}, "atoms_in_the_cell": {"Hf": 16, "Nb": 9, "O": 67, "Ta": 5}, "density_g_per_cm3": 7.17, "youngs_modulus_gpa": 102.079, "mean_coordination": 5.933, "mean_bond_length_angstrom": 2.038, "formation_energy_ev_per_atom": -3.315, "static_dielectric_constant": 16.554, "refractive_index": 2.085, "tauc_gap_ev": 4.356, "bulk_modulus_gpa": 80.665, "shear_modulus_gpa": 39.593, "electronic_dielectric_constant": 4.18, "hse06_gap_between_levels_at_gamma_ev": 4.281, "failures": [], "structure_from_the_learned_potential": {"cubic_cell_side_angstrom": 10.962, "positions_angstrom": {"Hf": [[1.965, 1.879, 0.141], [9.615, 0.508, 1.168], [5.114, 2.945, 0.896], [9.387, 8.042, 1.406], [8.551, 10.315, 9.273], [4.525, 6.201, 6.66], [6.035, 3.387, 8.255], [1.277, 9.702, 10.122], [2.989, 1.49, 7.886], [5.467, 8.077, 1.978], [8.335, 2.896, 3.066], [2.717, 4.492, 9.136], [4.906, 0.295, 10.253], [2.67, 7.541, 4.617], [2.453, 4.761, 1.703], [5.851, 9.86, 7.467]], "Nb": [[1.949, 7.669, 1.626], [8.001, 1.657, 6.486], [5.571, 4.587, 3.671], [0.324, 6.535, 7.231], [7.411, 5.749, 0.182], [0.614, 10.086, 3.77], [10.891, 10.198, 7.102], [7.564, 6.973, 7.667], [10.278, 4.466, 1.228]], "O": [[8.069, 6.584, 5.834], [6.6, 10.495, 9.382], [1.075, 5.32, 8.454], [4.725, 0.636, 8.072], [7.898, 8.884, 7.854], [6.254, 5.345, 7.558], [4.063, 3.872, 2.556], [5.296, 9.979, 0.992], [0.26, 8.393, 6.653], [5.846, 4.78, 0.386], [7.421, 6.744, 9.551], [9.887, 4.416, 3.279], [4.475, 9.242, 9.072], [7.664, 4.15, 9.522], [10.674, 5.765, 5.602], [10.33, 3.766, 10.393], [8.265, 4.303, 1.299], [1.9, 8.135, 9.04], [6.527, 2.806, 6.389], [1.812, 2.615, 9.182], [10.159, 9.967, 2.489], [5.565, 6.211, 2.896], [6.306, 2.911, 2.711], [3.875, 3.553, 7.798], [10.523, 9.596, 9.015], [7.071, 0.073, 6.308], [9.286, 7.244, 3.289], [3.874, 6.18, 8.726], [4.733, 4.701, 5.275], [4.83, 0.626, 3.51], [3.697, 1.41, 0.92], [5.774, 7.784, 7.251], [5.106, 2.416, 9.841], [2.201, 9.538, 5.036], [8.016, 0.787, 2.541], [2.79, 8.914, 0.339], [3.228, 3.837, 0.025], [7.454, 1.888, 8.501], [0.379, 8.421, 0.66], [9.526, 2.969, 7.491], [9.206, 1.14, 10.198], [3.518, 8.379, 2.663], [2.392, 6.516, 6.333], [0.966, 8.214, 3.295], [0.608, 0.384, 0.436], [2.645, 6.354, 0.345], [7.537, 4.648, 4.111], [1.125, 3.297, 1.435], [10.618, 10.701, 5.236], [8.761, 2.108, 4.844], [9.807, 2.392, 1.745], [2.999, 1.478, 5.84], [1.429, 0.131, 7.57], [2.746, 0.287, 9.789], [6.643, 9.379, 3.013], [1.874, 0.356, 3.31], [9.593, 6.6, 7.954], [6.266, 1.232, 0.693], [8.792, 9.687, 0.274], [4.579, 10.114, 5.865], [7.4, 7.348, 1.287], [9.461, 6.231, 0.433], [5.048, 7.414, 0.15], [2.53, 6.176, 3.126], [4.51, 7.395, 5.092], [0.602, 5.813, 1.642], [9.351, 0.286, 7.538]], "Ta": [[3.69, 7.759, 9.845], [3.475, 0.084, 4.752], [9.132, 5.833, 4.444], [9.046, 2.887, 9.24], [6.215, 0.105, 2.339]]}}, "structure_relaxed_by_dft": {"cubic_cell_side_angstrom": 10.95, "positions_angstrom": {"Hf": [[1.97, 1.872, 0.151], [9.597, 0.504, 1.145], [5.107, 2.927, 0.899], [9.381, 8.033, 1.407], [8.539, 10.293, 9.255], [4.508, 6.198, 6.648], [6.025, 3.384, 8.241], [1.286, 9.694, 10.102], [2.99, 1.496, 7.888], [5.469, 8.081, 2.003], [8.331, 2.882, 3.052], [2.716, 4.49, 9.151], [4.91, 0.285, 10.239], [2.643, 7.531, 4.613], [2.454, 4.754, 1.707], [5.838, 9.848, 7.443]], "Nb": [[1.939, 7.661, 1.619], [7.999, 1.647, 6.476], [5.567, 4.575, 3.666], [0.329, 6.517, 7.237], [7.374, 5.759, 0.19], [0.599, 10.085, 3.762], [10.885, 10.175, 7.101], [7.548, 6.964, 7.654], [10.26, 4.473, 1.223]], "O": [[8.059, 6.552, 5.83], [6.596, 10.489, 9.356], [1.07, 5.314, 8.47], [4.726, 0.635, 8.057], [7.891, 8.88, 7.822], [6.244, 5.341, 7.555], [4.064, 3.864, 2.554], [5.299, 9.971, 1.001], [0.287, 8.371, 6.646], [5.821, 4.774, 0.378], [7.411, 6.749, 9.542], [9.897, 4.406, 3.259], [4.476, 9.234, 9.068], [7.649, 4.154, 9.517], [10.659, 5.75, 5.603], [10.315, 3.766, 10.382], [8.239, 4.318, 1.309], [1.917, 8.124, 9.029], [6.53, 2.813, 6.378], [1.806, 2.619, 9.189], [10.146, 9.948, 2.474], [5.554, 6.205, 2.888], [6.299, 2.886, 2.705], [3.873, 3.553, 7.807], [10.515, 9.575, 9.004], [7.058, 0.071, 6.282], [9.285, 7.241, 3.294], [3.875, 6.164, 8.721], [4.736, 4.698, 5.272], [4.809, 0.639, 3.518], [3.703, 1.393, 0.933], [5.762, 7.773, 7.242], [5.097, 2.399, 9.826], [2.182, 9.535, 5.014], [8.021, 0.788, 2.53], [2.796, 8.912, 0.335], [3.232, 3.812, 0.041], [7.447, 1.884, 8.485], [0.385, 8.418, 0.641], [9.524, 2.981, 7.474], [9.187, 1.134, 10.177], [3.506, 8.379, 2.66], [2.39, 6.488, 6.328], [0.957, 8.206, 3.278], [0.602, 0.383, 0.424], [2.663, 6.338, 0.329], [7.536, 4.631, 4.093], [1.119, 3.298, 1.433], [10.582, 10.666, 5.238], [8.763, 2.11, 4.837], [9.79, 2.393, 1.715], [2.983, 1.488, 5.849], [1.444, 0.104, 7.585], [2.756, 0.3, 9.784], [6.63, 9.387, 3.04], [1.849, 0.384, 3.305], [9.578, 6.599, 7.939], [6.275, 1.228, 0.679], [8.777, 9.667, 0.264], [4.549, 10.103, 5.868], [7.397, 7.354, 1.308], [9.441, 6.231, 0.43], [5.071, 7.402, 0.165], [2.527, 6.17, 3.123], [4.491, 7.397, 5.082], [0.614, 5.831, 1.609], [9.343, 0.289, 7.532]], "Ta": [[3.704, 7.741, 9.847], [3.45, 0.096, 4.749], [9.127, 5.813, 4.432], [9.031, 2.887, 9.223], [6.206, 0.127, 2.345]]}}, "run_times": ["melt and quench on the learned potential PET-MAD-S 1.6 (with VASP's single points, to correct its pressure), 6 runs (97 to 104 atoms): 6,403 to 7,323 s each on 4 vCPUs (AMD EPYC).", "r²SCAN+rVV10 relaxation in VASP, 6 runs (97 to 104 atoms): 302 to 1,619 s each on 16 vCPUs (AMD EPYC, Intel Xeon).", "r²SCAN response to a field in VASP, 4 runs (97 to 104 atoms): 1,850 to 2,502 s each on 16 vCPUs (AMD EPYC, Intel Xeon).", "r²SCAN+rVV10 force constants in VASP, 4 runs (97 to 104 atoms): 515 to 770 s each on 16 vCPUs (AMD EPYC).", "r²SCAN+rVV10 elastic constants in VASP, 4 runs (97 to 104 atoms): 931 to 1,492 s each on 16 vCPUs (Intel Xeon).", "HSE06 levels in VASP, 4 runs (97 to 104 atoms): 203 to 241 s each on 16 vCPUs (AMD EPYC, Intel Xeon).", "r²SCAN optical spectrum in VASP, 4 runs (97 to 104 atoms): 636 to 828 s each on 16 vCPUs (AMD EPYC, Intel Xeon).", "r²SCAN+rVV10 elastic constants in VASP, with no result, 2 runs: 937 to 1,151 s each on 16 vCPUs (Intel Xeon).", "r²SCAN response to a field in VASP (again, by damped steps, as the Born charges had missed their sum rule) (97 atoms): 2,893 s on 16 vCPUs (AMD EPYC)."]}